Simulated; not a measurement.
{"formula": "Mg2Pd3Ag2", "space_group": "R-3m", "property": "orbital make-up of the electronic states", "method": {"name": "r²SCAN, with Löwdin's projections of the states", "program": "our DFT code", "known_error": "In our tests on 61 crystals, our DFT code and VASP agreed within 0.05 eV on a centre and 1 point on a share nine times in ten, but another choice of orbitals often changes a share by 10 to 60% of itself, and typically moves a centre by 0.1 eV, or by 0.3 for an early metal's d and 0.7 for a metal's p."}, "notes": ["Our DFT code projects the states on free atoms' orbitals, made orthogonal by Löwdin's method, and our own script averages over energy, so counts and shares are approximate.", "A shell's centre is the mean energy of the middle 80% of its filled states, over all its element's atoms, and its marks are the means around their 10% and 90% points. Its count includes its share of the bonds, so a formally empty shell has one too.", "Energies are from the Fermi level, and states are counted down to −12 eV. A shell may have gaps between its marks, so its centre is a mean and needn't be a level. Weight in a distant band can pull a mark far out, and the centre too.", "Densities of states are of both spins, and are converged to about 5%, except beside narrow peaks and in dips. Those at the Fermi level are averaged over about 0.1 eV, so beside a steep edge they take in its tail."], "caution": "Some of these results are doubtful; see the notes after them.", "structure": {"cell": {"a": 4.451, "c": 20.815}, "sites": [["Mg", "6c", 0, 0, 0.3917], ["Pd", "3a", 0, 0, 0], ["Pd", "6c", 0, 0, 0.2635], ["Ag", "6c", 0, 0, 0.1328]], "relaxed_in": "r²SCAN", "starting_structure": "a calculated one from the Alexandria database"}, "values": {"filled_shells": {"Pd 4d": {"electrons_per_atom": 9.6, "centre_eV": -2.75, "lower_mark_eV": -4.5, "upper_mark_eV": -1.5}, "Ag 4d": {"electrons_per_atom": 9.9, "centre_eV": -4.62, "lower_mark_eV": -5.5, "upper_mark_eV": -2.8}}, "states_at_the_fermi_level_per_eV_per_atom": 0.27, "mean_states_per_eV_per_atom_in_ranges_from_the_fermi_level": {"−1.5 to 0 eV": 0.45, "−0.3 to 0 eV": 0.26, "0 to 0.3 eV": 0.27, "0 to 1.5 eV": 0.31}, "shares_at_the_fermi_level_percent": {"Pd 4d": 24, "Ag 4d": 5, "the rest": 71}, "states_at_the_fermi_level_per_eV_per_atom_of_its_element": {"Pd 4d": 0.16, "Ag 4d": 0.045}}, "ground_state": {"method": "r²SCAN", "program": "our DFT code", "energy_above_hull_meV_per_atom": 94, "magnetic_order": "none"}, "notes_on_the_results": {"notes": ["Within 1.5 eV of the Fermi level the density of states, per eV and atom and averaged over about 0.1 eV, is highest (1.19) at the lower end of that range. Within 1.5 eV of the Fermi level it is lowest (0.20) at −0.35 eV.", "The rest of the states lies in shells that aren't named, such as most elements' outer s, or in no orbital, as between the atoms. At the Fermi level it is so large that the named shells are a poor description. Most metals' empty p shells aren't projected on, so their neighbours' counts and shares take in part of that weight."]}, "run_times": {"this_property": ["Our DFT code, r²SCAN single point with density of states (7 atoms, 9×9×9 k-mesh, 17×17×17 k-mesh for the density of states): 19 s on 16 vCPUs (AMD EPYC)."]}}